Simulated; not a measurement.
{"formula": "MgNb4O10", "space_group": "P1", "property": "effective masses", "method": {"name": "r²SCAN without spin–orbit coupling or phonons, as the bare bands' conductivity masses, averaged over each edge's carriers at 300 K", "program": "The DFT code and BoltzTraP2 26.3.1"}, "notes": ["A carrier's mass is the harmonic mean over directions.", "The distance to the next band is the least at one k-point, among the states within 0.1 eV of the edge.", "Coordinates of k are in the reciprocal axes of the conventional cell."], "caution": "Some of these results are doubtful; see the notes after them.", "values": {"electron_mass_mₑ": 1.2, "electron_masses_by_direction_mₑ": {"at 33° from the normal to the ab plane": 0.73, "at 39° from the normal to the ac plane": 1.0, "at 43° from a": 7.5}, "electron_density_of_states_mass_mₑ": 2.4, "effective_density_of_conduction_states_at_300_K_per_cm3": 9.5e+19, "conduction_bottom_at": "near k = (0.17, 0.13, −0.33)", "distance_to_the_next_conduction_band_eV": 0.25, "hole_mass_mₑ": 2.4, "hole_masses_by_direction_mₑ": {"at 37° from the normal to the ab plane": 1.2, "at 30° from b": 3.6, "at 7° from the normal to the bc plane": 6.7}, "hole_density_of_states_mass_mₑ": 4.9, "effective_density_of_valence_states_at_300_K_per_cm3": 2.7e+20, "valence_top_at": "near k = (0.38, 0.13, 0.53)", "distance_to_the_next_valence_band_eV": 2.7}, "structure": {"cell": {"a": 5.039, "b": 5.611, "c": 6.911, "alpha": 76.69, "beta": 69.39, "gamma": 89.98}, "sites": [["Mg", "1a", 0, 0, 0], ["Nb", "1a", 0.1622, 0.4451, 0.6221], ["Nb", "1a", 0.3568, 0.8458, 0.2816], ["Nb", "1a", 0.6343, 0.9207, 0.6843], ["Nb", "1a", 0.8944, 0.3804, 0.2153], ["O", "1a", 0.009, 0.7988, 0.5483], ["O", "1a", 0.1008, 0.6855, 0.1521], ["O", "1a", 0.1835, 0.1491, 0.1722], ["O", "1a", 0.3172, 0.1258, 0.7226], ["O", "1a", 0.419, 0.6434, 0.714], ["O", "1a", 0.506, 0.4953, 0.3419], ["O", "1a", 0.6363, 0.0183, 0.3374], ["O", "1a", 0.6565, 0.8931, 0.9551], ["O", "1a", 0.8968, 0.2857, 0.5337], ["O", "1a", 0.8962, 0.3755, 0.944]], "relaxed_in": "r²SCAN", "starting_structure": "a calculated one from the Materials Project"}, "ground_state": {"method": "r²SCAN", "program": "dft", "energy_above_hull_meV_per_atom": 73, "magnetic_order": "none"}, "notes_on_the_results": {"notes": ["The gap of these bands, 0.55 eV, is well under HSE06's with spin–orbit coupling, 1.26, so their edges may be other states than the real ones, or have other shapes.", "The remaining notes are on the crystal's structure and ground state.", "Learned potentials relaxed some other structures of this formula and put them higher, and DFT didn't calculate them, so one may still be lower.", "At its size, the gap in r²SCAN is typically 20 to 40% too narrow, by our tests, and can be under half the real one."], "on_the_method": {"known_error": "These bands' gap is far from HSE06's, which our tests don't cover, and a light band's mass can then be off by a factor of two or more."}}, "run_times": {"this_property": ["r²SCAN single point with band energies, 6 runs (15 atoms, 128 k-points): from 9 s (bands at 2 k-points) to 31 s (bands at 320 k-points) on 16 vCPUs (AMD EPYC), summing to 2.2 min.", "BoltzTraP2, band interpolation and Boltzmann transport (15 atoms, 3 bands, 676 irreducible k-points): 16 s on 4 vCPUs (AMD EPYC).", "Together these used 36 vCPU-minutes."]}}